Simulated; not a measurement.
{"formula": "Ni6GeTe2", "space_group": "I4mm", "property": "electric field gradients and quadrupole couplings", "method": {"name": "r²SCAN", "program": "our DFT code", "known_error": "In our tests on 74 crystals, none a known magnet or with a U, 83 quadrupole couplings lay typically 10% from the measured ones, but small ones can be far off, and in four salts with nearly degenerate d orbitals Fe's Mössbauer splittings were mostly 1.6 to 3 times too large."}, "notes": ["The gradients are for atoms at rest. Vzz is the tensor's principal value of largest size. A coupling is the size of eQVzz/h, for the isotope's tabulated quadrupole moment Q (Stone, IAEA, INDC(NDS)-0833, 2021). A site's number counts its element's sites in the structure's order.", "Spin–orbit coupling is left out, which can move the gradients at and beside Te. In our tests it moved some heavy elements' by next to nothing, and Bi's in Bi₂Se₃ by over half.", "The gradient at Ni1, Ni2, Ni3 and Ni4 is less sure than the known error says. In our repeats of gradients over 0.3 × 10²¹ V/m² that passed our other checks, our DFT code's and VASP's sizes differed by over a quarter at 17 of 48 sites of Ni and 12 of 44 of Ir, against 4% of all others.", "The gradients are those of the magnetic state, whose order, uneven filling of the orbitals or slight distortion can give a site a gradient or an asymmetry that the structure's symmetry forbids. Where it makes a site's atoms differ, the largest is given. An NQR line leaves out the hyperfine field of that order, which would split it."], "caution": "The crystal's structure or ground state is in some doubt; see the notes after the results.", "structure": {"cell": {"a": 3.721, "c": 18.705}, "sites": [["Ni", "2a", 0, 0, 0], ["Ni", "2a", 0, 0, 0.3087], ["Ni", "4b", 0, 0.5, 0.0867], ["Ni", "4b", 0, 0.5, 0.4125], ["Ge", "2a", 0, 0, 0.4987], ["Te", "2a", 0, 0, 0.1742], ["Te", "2a", 0, 0, 0.8184]], "relaxed_in": "r²SCAN", "starting_structure": "a calculated one, made by putting other elements into a structure from the Materials Project or the Crystallography Open Database and relaxing it with the learned potential PET-OMat"}, "values": {"sites": {"Ni1": {"Vzz_1e21_V_per_m2": -3.46, "asymmetry": 0.0, "isotope": "61Ni", "quadrupole_coupling_size_MHz": 13.5, "highest_NQR_line_MHz": 6.77}, "Ni2": {"Vzz_1e21_V_per_m2": -3.33, "asymmetry": 0.0, "isotope": "61Ni", "quadrupole_coupling_size_MHz": 13.1, "highest_NQR_line_MHz": 6.53}, "Ni3": {"Vzz_1e21_V_per_m2": 2.02, "asymmetry": 0.38, "isotope": "61Ni", "quadrupole_coupling_size_MHz": 7.93, "highest_NQR_line_MHz": 4.06}, "Ni4": {"Vzz_1e21_V_per_m2": 2.43, "asymmetry": 0.18, "isotope": "61Ni", "quadrupole_coupling_size_MHz": 9.53, "highest_NQR_line_MHz": 4.79}, "Ge": {"Vzz_1e21_V_per_m2": -2.38, "asymmetry": 0.0, "Vzz_axis": "along c", "isotope": "73Ge", "quadrupole_coupling_size_MHz": 11.3, "highest_NQR_line_MHz": 1.88}, "Te1": {"Vzz_1e21_V_per_m2": 1.45, "asymmetry": 0.0}, "Te2": {"Vzz_1e21_V_per_m2": -6.19, "asymmetry": 0.0}}}, "ground_state": {"method": "r²SCAN", "program": "our DFT code", "energy_above_hull_meV_per_atom": 50, "magnetic_order": "ferromagnetic", "kind_of_order_is_decided_in_this_method": false}, "notes_on_the_results": {"notes": ["By Löwdin's projections, Ge's p orbital along the axis of Vzz holds 1.11 electrons, and the two across it 1.07 each on average. These counts move charge from anions to cations, so they compare only between sites with like neighbours, and to about 0.03 electron. In our tests an imbalance of under 0.2 electron followed the gradient poorly.", "At Ni1, Ni2, Ni3, Ni4, Te1 and Te2, a coarser mesh of k-points may change the gradient by up to a quarter, or by 0.04 × 10²¹ V/m² where it is small.", "The remaining notes are on the crystal's structure and ground state.", "The magnetic order is undecided, since the lowest states are too close to rank with confidence. DFT often gives a metal weak moments that the real one lacks, so this one's may not be real."]}, "run_times": {"this_property": ["Our DFT code, r²SCAN single point with electric field gradients, 2 runs (9 atoms, spin-polarised): 3.2 min (1,600 k-points) and 6.4 min (3,125 k-points) on 16 vCPUs (Intel Xeon).", "Our DFT code, r²SCAN single point (9 atoms, 784 k-points, spin-polarised): 6.9 min on 4 vCPUs (Intel Xeon).", "Together these used 3.0 vCPU-hours."]}}